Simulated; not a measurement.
{"formula": "Ag2AuSiS4", "space_group": "I-42m", "property": "Bader charges", "method": {"name": "r²SCAN, with Bader's analysis of the density", "program": "our DFT code", "known_error": "In our tests on over 100 crystals, our DFT code's and VASP's mean charges of an element differed by 0.01 e in the median, and by about 0.3 e at most, in perchlorates, where our DFT code's match a calculation with all the electrons."}, "notes": ["A Bader charge is not an oxidation state: in a salt it's usually smaller, and in an alloy it also counts how the atoms share the space.", "Our own script averages the atoms' charges, and gives any maximum of the density on a bond between two like atoms of a non-metal or metalloid to those atoms.", "Electrons between the atoms, as in an electride, count as an atom's unless the density has a maximum there.", "The values leave out spin–orbit coupling."], "values": {"mean_charges_e": {"Ag": 0.48, "Au": 0.31, "Si": 2.67, "S": -0.98}, "mean_basin_volumes_Å3": {"Ag": 21.2, "Au": 24.5, "Si": 5.9, "S": 24.9}}, "structure": {"cell": {"a": 5.549, "c": 11.182}, "sites": [["Ag", "4d", 0, 0.5, 0.25], ["Au", "2a", 0, 0, 0], ["Si", "2b", 0, 0, 0.5], ["S", "8i", 0.2224, 0.2224, 0.3908]], "relaxed_in": "r²SCAN", "starting_structure": "a calculated one from the Alexandria database"}, "ground_state": {"method": "r²SCAN", "program": "our DFT code", "energy_above_hull_meV_per_atom": 92, "magnetic_order": "none"}, "run_times": {"this_property": ["Our DFT code, r²SCAN single point with Bader charges (8 atoms, 600 k-points): 23 s on 4 vCPUs (AMD EPYC)."]}}